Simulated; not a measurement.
{"formula": "Al2Si2O7", "space_group": "C2/c", "property": "point defect", "of": {"defect": "P on Si's site"}, "method": {"name": "r²SCAN supercell at one k-point, searched from several starting structures in PBEsol, corrected for its size, and set against HSE06's band edges", "program": "VASP 6.6.1, with our DFT code for the band edges and the permittivity, and pydefect 0.10.1 for the correction", "known_error": "Twenty donors' levels were 0.15 eV from measured ones on average, but the seven deeper than 0.1 eV were 0.4 off and the worst 1.4; formation energies were 0.5 eV off for Schottky and Frenkel pairs, nearly all in halides, and a like calculation of neutral oxygen vacancies was 0.8 eV off."}, "notes": ["Charges from +1 to −1 were calculated, in a supercell of 88 atoms whose images lie 9.5 Å apart. There, at one mean-value k-point, away from Γ, VASP relaxed twelve defect structures with PBEsol, and then, with r²SCAN, the best at each charge that the defect held. A relaxation stops, often at its first step in the second functional, once it is predicted to gain under 4 meV more in the first or 8 meV in the second, and that gain is counted. One that runs out of steps may have up to 50 meV left. The size correction (after Kumagai and Oba) uses a static permittivity of 5.7 to 7.1 by axis.", "The remaining notes are on the crystal's structure and ground state.", "The gap in r²SCAN is typically 20 to 30% too narrow, by our tests."], "caution": "Some of these results are doubtful; see the notes after them.", "structure": {"cell": {"a": 6.91, "b": 7.656, "c": 9.4, "beta": 111.5}, "sites": [["Al", "8f", 0.1753, 0.0743, 0.4782], ["Si", "8f", 0.2386, 0.2533, 0.7953], ["O", "4e", 0, 0.6817, 0.25], ["O", "8f", 0.1078, 0.0901, 0.1055], ["O", "8f", 0.2144, 0.4209, 0.106], ["O", "8f", 0.2192, 0.2685, 0.366]], "relaxed_in": "r²SCAN", "starting_structure": "a calculated one from the Materials Project"}, "values": {"host_band_gap_eV": 7.19, "stable_charges": null, "transition_levels": [{"charges": "+1/0", "above_valence_band_eV": null, "below_conduction_band_eV": null}, {"charges": "0/-1", "above_valence_band_eV": null, "below_conduction_band_eV": null}], "formation_energy_with_fermi_level_at_valence_band_top_eV": {"+1": -3.09, "0": null, "-1": 8.49}, "formation_energy_with_fermi_level_in_mid_gap_eV": 0.5, "growth_for_these_energies": {"favours_the_defect": "most", "chemical_potentials_from_elements_at_0_K_eV": {"P": 0.0, "Si": -1.97}, "in_equilibrium_with": ["the phases into which the crystal would decompose, in its place", "elemental P", "solid SiO₂ from the Materials Project", "solid Al₂SiO₅ from the Materials Project", "solid AlPO₄ from the Materials Project"]}, "unpaired_electrons": {"+1": 0, "0": 1, "-1": 0}}, "ground_state": {"method": "r²SCAN", "program": "our DFT code", "energy_above_hull_meV_per_atom": 8, "magnetic_order": "none"}, "notes_on_the_results": {"notes": ["Aligned by the mean electrostatic potential, HSE06's valence-band top lies 0.89 eV below r²SCAN's, and its conduction-band bottom 0.22 eV above r²SCAN's, whose gap is 6.07 eV with the supercell's settings. Unless it is said below, a deep level stays put while those edges move, so its depth changes by that edge's shift.", "The charges' crossing (+1/−1) lies 5.79 eV above the valence-band top.", "At a charge of +1, it has 4 O at 1.51 to 1.57 Å, where Si had 4 O at 1.59 to 1.65 Å. At a charge of −1, it has 3 O at 1.58 to 1.68 Å, where Si had 4 O at 1.59 to 1.65 Å (of which 1 O is now 2.59 Å away), and one O atom has moved 1.1 Å away from the defect's site. At a charge of 0 the defect has the localised electron. 34% of its orbital is on one P, with 57% in all on three O nearby. The P's 4 bonds to O, of 1.51 to 1.57 Å, lengthen by between 0.06 and 0.18 Å. At one O, the angle between its two bonds closes from 143° to 123°.", "These energies put the crystal 8 meV per atom above its competing phases of other formulas, which is within the functional's error, so it is taken as level with them, which narrows the chemical potentials' range or fixes them.", "The following capture's numbers are only for information, and aren't settled, since the energy of one of its two charges isn't. At a charge of 0 the defect can capture a hole from the valence-band top, which frees 5.40 eV. The atoms then move, by 2.8 amu^½ Å in mass-weighted distance, and give 3.07 eV to phonons, so the emission peaks at 2.33 eV. Of that relaxation, 0.44 eV is the correction for the cell's size, mostly for the ions' polarisation beyond it. The motion and its forces are only those within the cell. By the forces that set off that motion, the phonons' mean energy is 72 meV, and so the Huang–Rhys factor is 43. That makes the band 1.11 eV wide at half its height in the cold, and 1.18 eV at 300 K. The two states' parabolas cross 0.44 eV up, which is the classical barrier to capture without light. Any error in HSE06's gap passes into these energies.", "At a charge of 0 the electron is loosely trapped. In our tests such ones came out up to 1.1 eV deeper than in HSE06, so that charge's energy and levels aren't settled.", "These numbers aren't settled, and are only for information. The charges that came out stable are +1, 0 and −1. With the Fermi level at the valence-band top, the formation energy came out at 2.31 eV at a charge of 0. A localised carrier's energy is from an orbital of the distorted cell without it, and moves with its band edge from r²SCAN to HSE06. Counted from the valence-band top, the runs put the level (+1/0) at 5.40 eV and the level (0/−1) at 6.18 eV.", "O₂ is taken as no richer than at 1000 K and 1 bar, and all else is at 0 K. With the Fermi level less than 3.09 eV above the valence-band top its energy is below zero, so it would form until it had pushed the Fermi level back.", "Only the nearest neighbours are listed, so longer bonds may be left out. HSE06 often makes so wide a gap too narrow, by a few tenths of an eV or, in the widest, by over 2 eV, so levels may lie further from one edge or both than is given, and one just inside the true gap may be missed. The edges' error also passes into the formation energies of charged states, and of those with a shallow or localised carrier."]}, "run_times": {"this_property": ["Our DFT code, r²SCAN single point (22 atoms, 45 k-points): 8 s on 4 vCPUs (AMD EPYC).", "Our DFT code, HSE06 single point (22 atoms, 30 k-points): 32 s on 16 vCPUs (AMD EPYC).", "Our DFT code, r²SCAN single point with band energies (22 atoms, 108 k-points, bands at 4 k-points): 6 s on 16 vCPUs (AMD EPYC).", "Our DFT code, r²SCAN DFPT Γ-point phonons, permittivity and Born charges with their ground state (22 atoms, 45 k-points, further k-points of its own for the field's response): 4 s on one H100 GPU.", "pydefect, finite-size charge corrections, 15 runs: 2 to 3 s each on 4 vCPUs (AMD EPYC), summing to 32 s.", "Its runs, timed or not, include those on the perfect crystal, and any on an element, but not those behind its hull of competing phases."]}}